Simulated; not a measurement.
{"title": "A matched pair for the selective deposition of Ru: Ru(EtCp)₂, with Hacac as the inhibitor, on Mo(110) and on SiOCH", "precursor": "Ru(EtCp)₂ [bis(ethylcyclopentadienyl)ruthenium]", "inhibitor": "Hacac [acetylacetone (enol)]", "co-reactant": "H₂ [hydrogen]", "series": ["Selective deposition: Ru(EtCp)₂ [bis(ethylcyclopentadienyl)ruthenium], after Hacac [acetylacetone (enol)], on two surfaces. The first is each member in turn, and the second is methylated amorphous SiO₂ (a model of SiOCH), with 2.8 Si–CH₃ and 1.4 OH per nm²", "Selective deposition: Ru(EtCp)₂ [bis(ethylcyclopentadienyl)ruthenium], after each inhibitor, on two surfaces. The first is bare Mo(110), and the second is methylated amorphous SiO₂ (a model of SiOCH), with 2.8 Si–CH₃ and 1.4 OH per nm²"], "method": "Plane-wave PAW DFT, on periodic slabs. Learned potentials quenched any glass and proposed the poses and paths, and r²SCAN+rVV10 refined the lowest, so it gives the structures, bond lengths and charges. The other functionals' energies are single points on those structures, with hybrids only where the slab has a gap. A lower pose or path may exist, and only a few sorts of first reaction were searched. On a layer those were up to three sorts at what is left of the surface, and one attack on the inhibitor.", "known_errors": "Such calculations failed our test of whether they predict a measured selectivity. A kinetic rule, which we fixed beforehand, turned their energies into a call of growth on one surface, on the other, or with no selectivity. It was right for 22 of 50 published cases (44%), where always saying “no selectivity” is right for 25. Of the 25 selective cases it got 6 and had 3 backwards, and it called 9 of the other 25 selective. Where all the functionals agreed it was right for 19 of 38. On 24 further cases it got 11, as does that same guess. This tests the slabs, the energies and that rule together, and says nothing of any one energy's accuracy. The simpler comparisons of rates that are given here weren't tested themselves, and neither they nor the methods' agreement should be read as a forecast of whether or where a film grows. Each surface is one small, ideal patch, which is taken to stay as it is. A rate is that of the most reactive site that was found, however scarce, so a face with few such sites can seem as reactive as one with many. Steps, grain boundaries, dirt, later reactions, the precursor's decomposition in the gas and the growth of nuclei are left out, so a ratio of first steps' rates isn't a film's selectivity. This method's transition states missed our check against measurements: r²SCAN+rVV10 put 18 of 19, mostly of small molecules on silicon and metals, lower against the gas than experiments do, and was off by 0.38 eV on average (76% of their mean size, or 3.7 decades in a rate at 250 °C), and rev-vdW-DF2 by 0.30 eV (59%). A second check judged r²SCAN+rVV10's mean errors by pass marks that we fixed beforehand. Its measurements are mostly of small molecules, and its desorptions mostly of weakly bound ones, near 200 K. The 55 free-energy barriers to desorption from metals were 22% off, mostly too high, which passes, but is no better than guessing one value for all (rev-vdW-DF2 was 30% off, mostly too low, and misses). Without Au and Ag r²SCAN+rVV10's error is 32%, which would miss. The 31 on bare oxides and graphite were 18% off, which passes (rev-vdW-DF2 was 29% off, and misses). The 20 prefactors of desorption were 1.5 decades off, mostly too high, which only just passes, but is no better than guessing one value for all. The 16 free-energy barriers to a first reaction on metals were 26% off, mostly too low, which misses (rev-vdW-DF2 was 26% off, mostly too low, and misses). The 14 free-energy barriers to a layer's decomposition on metals were 51% off, mostly too high, which misses, and is no better than guessing one value for all (rev-vdW-DF2 was 50% off, and misses). The worst was four times too high, in a perfect layer that left its fragments no free site, and 3 more layers gave no value. The 10 chances that a precursor reacts at a collision were 4.2 decades off, too high in 8, which misses, and is no better than guessing one value for all (rev-vdW-DF2 was 4.0 decades off, too high in 8, and misses). About half of those references are our estimates from the dose that saturates a face, whereas the calculation is for its best site. The 12 chances that H₂ or CH₄ reacts at a collision with a metal were 1.6 decades off, too high in 12, which passes (rev-vdW-DF2 was 1.0 decades off, too high in 10, and passes). The 43 full layers' densities were 27% off, which misses. On metals the outcome was right for 42 of 43 molecules that react on heating, and 18 of 27 that leave whole, which misses. Another 5 of its slowest cases hadn't ended. No rate was checked for a precursor of Mo, Ru or Hf, on a native oxide, or for any precursor on a layer. The SiOCH slab may not be in its lowest form. ", "definitions": "Energies are electronic ones, in eV, with no zero-point term. A binding energy, a top and a reaction energy count from the surface and the molecule apart, and are negative where they lie lower. A reaction's top is its highest saddle, or what stands in for one, and its products may lie higher still. Its barrier is that top above the whole molecule's bound state, as it's given. No barrier was searched between that state and the gas or a path's start, so the desorption barrier is taken as the binding's size. A reaction's values are those of the site where its path was followed, and its product may lie lower at another. A table of the fastest reaction's rates takes each method's own fastest at each temperature. But on a layer each reaction's way in from the gas was followed too, and gives the top where it's the harder step. A layer's loss counts from the intact layer, with any co-reactant apart. It's that of one of the better-held molecules, so a weaker one may go sooner, and the last ones later. A method that has no value for it is given r²SCAN+rVV10's in the fates. Those and the uptakes are a freshly dosed layer's, before any co-reactant. A star marks what is bound to the surface, and ·H a molecule or ligand that has taken up a hydrogen.", "rates": {"about": "Rates are by transition-state theory, from each named method's energies on r²SCAN+rVV10's structures, with a value for each temperature. The spread is the range of the methods' logarithms. rev-vdW-DF2 and optB88-vdW are close kin, so their agreement shows little. Gases are ideal, with their translation, rigid rotation, symmetry number and spin. Calculated vibrations are r²SCAN+rVV10's harmonic ones, of the whole molecule and of the surface's light atoms that it engages. A small imaginary one counts as real, and any under 50 cm⁻¹ is raised to that. Estimated vibrations come from a rule of ours, which turns a gas's rigid motions into soft vibrations and is fitted to calculated ones, so their prefactors are only typical ones. On 919 calculated states, most of them outside that fit, it misses the free energy's thermal part by 12% on average (about 13-fold in a rate at 280 °C), and by far more with bulky ligands, so it's shifted to match a like calculated state where there is one. For a bulky precursor that is bonded or reacting on an insulator's layer, that shift instead comes from fits of ours to how tightly its structure is held, made on about 4,000 calculated states. With each face left out in turn, they miss those states' thermal part by 5% on average (about threefold in a rate at 250 °C). They're less sure in the most crowded states, and at a top that is no saddle. On a conductor's layer the same fits are used, and are less sure, since they were made on insulators. They're corrected there by half of their mean miss on the clean face, for that precursor or else for others. Every site is taken to cover 0.2 nm², to match the calculated one, to ignore its neighbours and to trap each molecule that strikes it while it's empty. Desorption follows from that by detailed balance. “At once” marks a constant over kT/h, about 10¹³ s⁻¹, where this theory fails and no spread is given. A reaction's rate is how fast an unreacted site is converted for good, if that were its only reaction. A product can fall back until its by-product leaves, or until a further step uses it up, which is assumed to take a second. Only the time that a site spends unreacted is counted, so a rate can exceed that step's. A layer's group that leaves as a molecule counts as lost only once it's in the gas. An H atom that splits off an arriving molecule on a metal is assumed not to return. The rate includes the wait for a molecule, so it can't exceed the collisions, and methods that all reach that limit may still differ on the barrier. Tunnelling, other conformers and a weakly bound molecule's free gliding are left out, so the spread isn't the whole error. These are single steps on an ideal face, and not rates of growth.", "celsius": [150, 250, 350], "pressures_Pa": {"precursor": 10, "inhibitor": 100, "co-reactant": 100}}, "surfaces": {"Mo(110)": {"is": "bare Mo(110)", "work_function_eV": {"r²SCAN+rVV10": 4.74}}, "SiOCH": {"is": "methylated amorphous SiO₂ (a model of SiOCH), with 2.8 Si–CH₃ and 1.4 OH per nm²", "note": "This is one patch of 1.5 nm² of one glass, whose sites differ from each other and from other patches'. It has strained small rings, and hollows about 5 Å deep. Its methyls are all on top, where a real low-k film also has them inside, and often pores.", "slab's_band_edges_from_the_vacuum_eV": {"r²SCAN+rVV10": {"highest_filled": -7.73, "lowest_empty": -1.43}, "HSE06-D3(BJ)": {"highest_filled": -8.57, "lowest_empty": -1.24}}}}, "precursor_on_the_clean_surfaces": {"SiOCH": {"cell": "1.45 nm², 109 atoms before the gas, 1×1 k-points and 540 eV", "whole_molecule": {"held_by": "no bond or hydrogen bond, going by distances", "shortest_distances_Å": {"its C to the face's H": 2.1}, "bader_charge_of_the_bound_molecule_e": 0.03, "binding_energy_eV": {"r²SCAN+rVV10": -0.84, "rev-vdW-DF2": -0.77, "optB88-vdW": -1.1, "HSE06-D3(BJ)": -0.97, "ωB97M-V": -0.9, "spread": "0.33 eV (39%)"}, "vibrations": "calculated", "desorption": {"log10_prefactor_per_second_at_250_C": 17.3, "log10_rate_constant_per_second": {"r²SCAN+rVV10": [8.6, 10.3, 11.4], "rev-vdW-DF2": [9.3, 10.9, 11.9], "optB88-vdW": [5.5, 7.8, 9.3], "HSE06-D3(BJ)": [7.0, 9.0, 10.3], "ωB97M-V": [7.8, 9.6, 10.8], "spread": [3.8, 3.1, 2.6]}}}, "fastest_reaction_by_r²SCAN+rVV10_at_250_C": {"equation": "O–H* + Ru(EtCp)₂ → O–Ru(EtCp)* + EtCpH", "doubts": ["Some of these results are doubtful; see the notes after them."], "sort": "exchange of its EtCp with the face's O–H", "lengths_at_its_top_Å": {"O–H, parting": 1.24, "H–C, forming": 1.35, "Ru–O, forming": 2.17}, "reaction_energy_with_the_by_product_in_the_gas_eV": {"r²SCAN+rVV10": 1.98, "rev-vdW-DF2": 1.89, "optB88-vdW": 1.57, "HSE06-D3(BJ)": 1.96, "ωB97M-V": 2.02, "spread": "0.45 eV (23%)"}, "desorption_barrier_of_the_by_product_eV": {"r²SCAN+rVV10": 1.73, "rev-vdW-DF2": 1.62, "optB88-vdW": 1.71, "HSE06-D3(BJ)": 1.57, "ωB97M-V": 1.57, "spread": "0.16 eV (9%)"}, "vibrations": "calculated", "log10_prefactor_per_second_at_250_C": 12.2, "notes_on_the_results": {"doubts": ["A stretch of its way has no located saddle, and a higher one may lie there."]}}, "log10_rate_of_the_fastest_reaction_per_site_per_second": {"r²SCAN+rVV10": [-18.6, -14.5, -11.5], "rev-vdW-DF2": [-17.8, -13.6, -10.9], "optB88-vdW": [-13.9, -10.6, -8.3], "HSE06-D3(BJ)": [-18.7, -14.3, -11.4], "ωB97M-V": [-19.5, -15.1, -12.5], "spread": [5.6, 4.5, 4.2]}}}, "inhibitor_on_the_clean_surfaces": {"Mo(110)": {"cell": "1.12 nm², 64 atoms before the gas, 3×3 k-points and 540 eV", "whole_molecule": {"held_by": "2 bonds between its O and the face's Mo and 6 bonds between its C and the face's Mo", "shortest_distances_Å": {"its O to the face's Mo": 2.04, "its C to the face's Mo": 2.22}, "its_most_stretched_bond": "C–O, by 10%", "bader_charge_of_the_bound_molecule_e": -1.25, "binding_energy_eV": {"r²SCAN+rVV10": -2.92, "rev-vdW-DF2": -2.55, "optB88-vdW": -2.43, "spread": "0.49 eV (17%)"}, "vibrations": "calculated", "desorption": {"log10_prefactor_per_second_at_250_C": 20.3, "log10_rate_constant_per_second": {"r²SCAN+rVV10": [-14.8, -8.1, -3.6], "rev-vdW-DF2": [-10.4, -4.5, -0.5], "optB88-vdW": [-9.0, -3.3, 0.4], "spread": [5.8, 4.8, 4.0]}}}, "fastest_reaction_by_r²SCAN+rVV10_at_250_C": {"equation": "Hacac → C₅H₇O₂* + H*, by C–H scission", "doubts": ["Some of these results are doubtful; see the notes after them."], "sort": "scission of one of its C–H bonds", "lengths_at_its_top_Å": {"C–H, parting": 1.49}, "bader_charge_of_the_gas's_atoms_at_its_end_e": -1.76, "barrier_eV": {"r²SCAN+rVV10": 0.21, "rev-vdW-DF2": 0.19, "optB88-vdW": 0.23, "spread": "0.04 eV (19%)"}, "top_eV": {"r²SCAN+rVV10": -2.71, "rev-vdW-DF2": -2.35, "optB88-vdW": -2.2, "spread": "0.51 eV (19%)"}, "reaction_energy_eV": {"r²SCAN+rVV10": -3.53, "rev-vdW-DF2": -3.11, "optB88-vdW": -3.0, "spread": "0.53 eV (15%)"}, "vibrations": "calculated", "log10_prefactor_per_second_at_250_C": 13.2, "notes_on_the_results": {"doubts": ["Its reaction energy is that of a lower form of the product, to which no way was calculated."]}}, "log10_rate_of_the_fastest_reaction_per_site_per_second": {"r²SCAN+rVV10": [5.4, 5.4, 5.3], "rev-vdW-DF2": [5.4, 5.4, 5.3], "optB88-vdW": [5.4, 5.4, 5.3], "spread": [0.0, 0.0, 0.0]}, "other_reactions": [{"equation": "Hacac → acac* + H*, by O–H scission", "r²SCAN+rVV10": {"reaction_energy_eV": -3.8}}]}, "SiOCH": {"cell": "1.45 nm², 109 atoms before the gas, 1×1 k-points and 540 eV", "whole_molecule": {"held_by": "1 hydrogen bond between its O and the face's H", "shortest_distances_Å": {"its O to the face's H": 1.67}, "bader_charge_of_the_bound_molecule_e": 0.04, "binding_energy_eV": {"r²SCAN+rVV10": -0.84, "rev-vdW-DF2": -0.79, "optB88-vdW": -1.01, "HSE06-D3(BJ)": -0.89, "ωB97M-V": -0.87, "spread": "0.22 eV (26%)"}, "vibrations": "calculated", "desorption": {"log10_prefactor_per_second_at_250_C": 17.5, "log10_rate_constant_per_second": {"r²SCAN+rVV10": [8.8, 10.5, 11.6], "rev-vdW-DF2": [9.4, 11.0, 12.0], "optB88-vdW": [6.8, 8.9, 10.3], "HSE06-D3(BJ)": [8.2, 10.0, 11.2], "ωB97M-V": [8.5, 10.2, 11.4], "spread": [2.6, 2.1, 1.7]}}}, "fastest_reaction_by_r²SCAN+rVV10_at_250_C": {"equation": "OH* + Hacac → acac* + H₂O", "doubts": ["Its top is the highest structure on the lowest way through all that DFT's search calculated, and may be no true saddle.", "Some of these results are doubtful; see the notes after them."], "sort": "condensation of its O–H with the face's O–H group", "lengths_at_its_top_Å": {"O–H, parting": 2.33, "Si–O, parting": 2.37, "H–O, forming": 0.98, "Si–O, forming": 1.65}, "barrier_eV": {"r²SCAN+rVV10": 1.14, "rev-vdW-DF2": 1.24, "optB88-vdW": 1.19, "HSE06-D3(BJ)": 1.22, "ωB97M-V": 1.07, "spread": "0.17 eV (15%)"}, "top_eV": {"r²SCAN+rVV10": 0.29, "rev-vdW-DF2": 0.45, "optB88-vdW": 0.18, "HSE06-D3(BJ)": 0.33, "ωB97M-V": 0.2, "spread": "0.27 eV (93%)"}, "reaction_energy_with_the_by_product_in_the_gas_eV": {"rev-vdW-DF2": 0.36, "optB88-vdW": 0.1, "HSE06-D3(BJ)": 0.22, "ωB97M-V": 0.09}, "the_same_with_the_product_settled_to_a_lower_form_which_the_rates_do_not_use_eV": {"r²SCAN+rVV10": 0.0, "rev-vdW-DF2": 0.05, "optB88-vdW": -0.13, "HSE06-D3(BJ)": -0.03, "ωB97M-V": -0.12, "spread": "0.18 eV"}, "desorption_barrier_of_the_by_product_eV": {"r²SCAN+rVV10": 0.28, "rev-vdW-DF2": 0.21, "optB88-vdW": 0.26, "HSE06-D3(BJ)": 0.23, "ωB97M-V": 0.26, "spread": "0.07 eV (25%)"}, "vibrations": "calculated", "log10_prefactor_per_second_at_250_C": 11.7, "notes_on_the_results": {"doubts": ["An approximate top stands in for its transition state, so its rate is rough."]}}, "log10_rate_of_the_fastest_reaction_per_site_per_second": {"r²SCAN+rVV10": [-5.6, -4.7, -4.0], "rev-vdW-DF2": [-7.5, -6.2, -5.3], "optB88-vdW": [-4.3, -3.6, -3.1], "HSE06-D3(BJ)": [-6.1, -5.0, -4.3], "ωB97M-V": [-4.4, -3.7, -3.2], "spread": [3.2, 2.6, 2.2]}, "other_reactions": [{"equation": "Hacac → acac* + H*, by O–H scission, opening one of the face's Si–O bonds", "r²SCAN+rVV10": {"reaction_energy_eV": -1.02}, "notes_on_the_results": {"doubts": ["A path with a saddle 0.10 eV lower was passed over, for its poorer product or its other stages."]}}]}}, "inhibitor_layers": {"Mo(110)": {"form": "a layer of C₅H₇O₂ from Hacac, held by C–Mo and O–Mo bonds (Hacac → C₅H₇O₂* + ½ H₂)", "height_Å": 4.3, "bonds_to_the_face": {"C–Mo": {"for_each_molecule": 4.0, "mean_Å": 2.37}, "O–Mo": {"for_each_molecule": 4.6, "mean_Å": 2.19}}, "share_of_the_face_hidden_from_above": 0.97, "widest_opening_from_above_Å": 0.9, "widest_opening_with_one_missing_Å": 2.8, "energy_of_adding_the_first_eV": {"r²SCAN+rVV10": -3.29, "rev-vdW-DF2": -3.01, "optB88-vdW": -2.99, "spread": "0.30 eV (9%)"}, "loss_by_H₂": {"equation": "C₅H₇O₂* + H₂ → Hacac + H*", "doubts": ["Some of these results are doubtful; see the notes after them."], "reaction_energy_with_the_by_product_in_the_gas_eV": {"r²SCAN+rVV10": 1.3, "rev-vdW-DF2": 1.06, "optB88-vdW": 1.21, "spread": "0.24 eV (18%)"}, "vibrations": "calculated", "log10_rate_per_molecule_per_second": {"r²SCAN+rVV10": [-5.8, -3.1, -1.9], "rev-vdW-DF2": [-5.5, -3.8, -2.6], "optB88-vdW": [-6.2, -4.4, -3.1], "spread": [0.7, 1.3, 1.2]}, "notes_on_the_results": {"doubts": ["The layer is crowded, in that its weakest molecule gains 2.1 eV less than a lone one in r²SCAN+rVV10. Any one molecule's loss can relieve that, so a fast loss may only thin the layer."]}}}, "SiOCH": {"form": "a layer of C₅H₇O₂ from Hacac, held by O–Si bonds, in place of some of the face's OH (Hacac + OH* → C₅H₇O₂* + H₂O)", "doubts": ["Some of these results are doubtful; see the notes after them."], "molecules_in_the_cell": 1, "molecules_per_nm2": 0.7, "height_Å": 2.1, "bonds_to_the_face": {"O–Si": {"for_each_molecule": 2.0, "mean_Å": 1.8}}, "share_of_the_face_hidden_from_above": 0.25, "widest_opening_from_above_Å": 8.6, "face's_protons_left_in_the_cell": {"O–H": 1}, "energy_of_adding_the_first_eV": {"r²SCAN+rVV10": 0.0, "rev-vdW-DF2": 0.04, "optB88-vdW": -0.14, "HSE06-D3(BJ)": -0.03, "ωB97M-V": -0.12, "spread": "0.18 eV"}, "notes_on_the_results": {"doubts": ["By r²SCAN+rVV10 this form wouldn't be taken up in 100 s at 100 Pa and then stay for a second, between 100 and 300 °C, so the layer may not form.", "The layer that we call full hides 25% of the face, not counting the face's own groups, and has an opening 8.6 Å wide. Molecules in another form might fill that."]}}}, "precursor_on_a_full_layer": {"Mo(110)": {"cell": "1.54 nm², with 158 atoms in the slab and its layer, 2×2 k-points and a cutoff of 540 eV", "whole_molecule": {"held_by": "no bond or hydrogen bond, going by distances", "shortest_distances_Å": {"its H to an inhibitor's H": 2.19}, "height_of_its_Ru_above_the_undisturbed_layer's_highest_heavy_atom_Å": 2.9, "bader_charge_of_the_bound_molecule_e": 0.0, "binding_energy_eV": {"r²SCAN+rVV10": -0.68, "rev-vdW-DF2": -0.57, "optB88-vdW": -0.81, "spread": "0.24 eV (35%)"}, "vibrations": "estimated", "desorption": {"log10_prefactor_per_second_at_250_C": 18.2, "log10_rate_constant_per_second": {"r²SCAN+rVV10": [11.5, 12.8, "at once"], "rev-vdW-DF2": [12.7, "at once", "at once"], "optB88-vdW": [9.9, 11.5, 12.6], "spread": [2.8, null, null]}}}, "fastest_reaction_by_r²SCAN+rVV10_at_250_C": {"equation": "Ru(EtCp)₂ → C₁₄H₁₇Ru* + H*, by C–H scission", "doubts": ["Some of these results are doubtful; see the notes after them."], "sort": "scission of one of its C–H bonds", "lengths_at_its_top_Å": {"C–H, parting": 1.68}, "barrier_eV": {"r²SCAN+rVV10": 2.68, "rev-vdW-DF2": 2.72, "optB88-vdW": 2.73, "spread": "0.05 eV (2%)"}, "reaction_energy_eV": {"r²SCAN+rVV10": 1.13, "rev-vdW-DF2": 1.38, "optB88-vdW": 1.22, "spread": "0.25 eV (22%)"}, "vibrations": "estimated", "log10_prefactor_per_second_at_250_C": 12.5, "notes_on_the_results": {"doubts": ["By r²SCAN+rVV10 at 250 °C its H could return within a second, so its rate holds only if that H is carried off."]}}, "log10_rate_of_the_fastest_reaction_per_site_per_second": {"r²SCAN+rVV10": [-23.8, -19.6, -16.8], "rev-vdW-DF2": [-25.5, -21.0, -17.9], "optB88-vdW": [-22.8, -18.8, -16.1], "spread": [2.7, 2.2, 1.8]}}, "SiOCH": "It wasn't calculated, since this layer isn't shown to stay at any of these temperatures, by any of the methods."}, "precursor_on_a_layer_with_one_molecule_missing": {"Mo(110)": {"cell": "1.54 nm², with 144 atoms in the slab and its layer, 2×2 k-points and a cutoff of 540 eV", "not_searched": ["The products of scission of its Ru–EtCp bond didn't keep their bonds as DFT relaxed them."], "whole_molecule": {"held_by": "no bond or hydrogen bond, going by distances", "shortest_distances_Å": {"its H to the face's Mo": 3.1}, "height_of_its_Ru_above_the_undisturbed_layer's_highest_heavy_atom_Å": 2.5, "bader_charge_of_the_bound_molecule_e": -0.01, "binding_energy_eV": {"r²SCAN+rVV10": -0.86, "rev-vdW-DF2": -0.73, "optB88-vdW": -0.98, "spread": "0.25 eV (29%)"}, "vibrations": "estimated", "desorption": {"log10_prefactor_per_second_at_250_C": 18.2, "log10_rate_constant_per_second": {"r²SCAN+rVV10": [9.4, 11.1, 12.2], "rev-vdW-DF2": [10.9, 12.3, "at once"], "optB88-vdW": [7.9, 9.9, 11.2], "spread": [3.0, 2.4, null]}}}, "fastest_reaction_by_r²SCAN+rVV10_at_250_C": {"equation": "Ru(EtCp)₂ → C₁₄H₁₇Ru* + H*, by C–H scission", "doubts": ["Some of these results are doubtful; see the notes after them."], "sort": "scission of one of its C–H bonds", "lengths_at_its_top_Å": {"C–H, parting": 1.59}, "barrier_eV": {"r²SCAN+rVV10": 1.64, "rev-vdW-DF2": 1.73, "optB88-vdW": 1.77, "spread": "0.13 eV (8%)"}, "reaction_energy_eV": {"r²SCAN+rVV10": -0.54, "rev-vdW-DF2": -0.22, "optB88-vdW": -0.44, "spread": "0.32 eV (59%)"}, "vibrations": "estimated", "log10_prefactor_per_second_at_250_C": 12.3, "notes_on_the_results": {"doubts": ["Its saddle wasn't followed down to the reactants and the products."]}}, "log10_rate_of_the_fastest_reaction_per_site_per_second": {"r²SCAN+rVV10": [-9.5, -8.1, -7.1], "rev-vdW-DF2": [-12.1, -10.2, -8.8], "optB88-vdW": [-9.6, -8.1, -7.1], "spread": [2.6, 2.1, 1.7]}}, "SiOCH": "It wasn't calculated, since this layer isn't shown to stay at any of these temperatures, by any of the methods."}, "comparison": {"about": "These are calculated steps on ideal slabs, and no forecast of whether or where a film grows, even where the methods agree. A rule that we built on such steps called 22 of 50 published cases of selective deposition rightly (44%), where always saying “no selectivity” gets 25. What follows comes from the same states as the rates above. The precursor's uptake is how often an empty site gains it for at least a second. Where the bound molecule stays that long, every collision is assumed to count, less any that a calculated saddle before that state turns back. Otherwise it's the collisions times the chance of its likeliest reaction that leaves its central atom there. It has a range where a product can fall back or carry that atom off, or where the whole molecule, if it ignored its neighbours, would fill most sites but leaves within a second, as the further step that uses that state up takes a second or no time. Where r²SCAN+rVV10 has a by-product leave within that second, its calculated exit is the further step, and gives no range. By our own criterion the inhibitor stays where a lone molecule takes the layer's form within 100 s at 100 Pa, and then can't return to the gas within a second. A form that loses an H to a metal, or an acidic one to a bare metallic nitride's N or a metal's adsorbed O (whose hop to the metal is assumed), stays instead unless it's over 0.2 eV uphill in free energy, with that H adsorbed or gone as H₂ at 0.1 Pa, and always where we lack the H's energy. The layer is then taken to be complete, unless heat removes one of its molecules, or takes one over the top of a scission on a metal (other than a β hydrogen's), within a second, which may only thin it, and the precursor then has no rate. Nor has it where a form that wouldn't last crosses such a top, or loses one of two fragments other than H, sooner than it returns to the gas. Otherwise, where no form stays the surface is taken to be clean, though a few molecules may still break there, and where only another form does, whose layer wasn't calculated, the precursor has no rate. A layer is full by our own cut-off on what a further molecule gains, and a missing molecule's site is as it was before the inhibitor came. Further bonds, cross-links and reactions of a molecule's leftover ligands are left out, and only a few sorts of loss were searched. A form that has given off a by-product is assumed not to return, though on a hydroxylated oxide it might, by taking a neighbouring OH's proton.", "the_inhibitor's_fate": {"Mo(110)": {"note": "These leave out its decomposition, which has no calculated rate.", "r²SCAN+rVV10": ["stays unless it decomposes", "stays unless it decomposes", "stays unless it decomposes"], "rev-vdW-DF2": ["stays unless it decomposes", "stays unless it decomposes", "stays unless it decomposes"], "optB88-vdW": ["stays unless it decomposes", "stays unless it decomposes", "stays unless it decomposes"]}, "SiOCH": {"r²SCAN+rVV10": ["reacts too slowly to stay", "reacts too slowly to stay", "reacts too slowly to stay"], "rev-vdW-DF2": ["reacts too slowly to stay", "reacts too slowly to stay", "reacts too slowly to stay"], "optB88-vdW": ["reacts too slowly to stay", "reacts too slowly to stay", "reacts too slowly to stay"], "HSE06-D3(BJ)": ["reacts too slowly to stay", "reacts too slowly to stay", "reacts too slowly to stay"], "ωB97M-V": ["reacts too slowly to stay", "reacts too slowly to stay", "reacts too slowly to stay"]}}, "log10_of_the_precursor's_uptake_on_Mo(110)_over_that_on_SiOCH": {"without the inhibitor": {"r²SCAN+rVV10": ["18.8 to 22.8", 18.6, 15.6], "rev-vdW-DF2": ["19.1 to 22.0", 17.8, 15.0], "optB88-vdW": ["14.4 to 18.1", 14.7, 12.4], "spread": [4.7, 3.9, 3.2]}}, "at_250_C": {"the inhibitor": "By r²SCAN+rVV10, on Mo(110) the inhibitor stays unless it decomposes, and on SiOCH it reacts too slowly to stay. On Mo(110) the layer's form comes from scission of its O–H bond, but a lone molecule mostly reacts by scission of one of its C–H bonds, from which no way to that form was calculated. On Mo(110) no rate is given for the layer's loss by heat. On SiOCH the inhibitor would react in about 10^4.7 s, so a longer dose or a slightly lower barrier would leave some of it. On SiOCH the inhibitor's own barrier is rough, as its top is no saddle.", "without the inhibitor": "By r²SCAN+rVV10, on Mo(110) the precursor binds by 3.4 eV and stays, and is assumed to be taken up at every collision, which is an upper limit, as any barrier on its way in is left out. On Mo(110) its bound state already has a bond far longer than in the gas, and so is partly reacted. On SiOCH the precursor is taken up by reacting (O–H* + Ru(EtCp)₂ → O–Ru(EtCp)* + EtCpH), at under 10^-10 s⁻¹. On SiOCH part of that reaction's way has no calculated top, so the rate may be too high. Its calculated uptake is at least tenfold faster on Mo(110) by all 3 methods."}}, "run_times": {"about": "Measured hours of all the calculations that this pair draws on, most of which other records share. A card is a GPU.", "programs": ["dft", "dft", "PET-MAD-S 1.6.0", "simple-dftd3 1.7"], "r²SCAN+rVV10": {"core_hours": 1395.05, "card_hours": 0.47}, "rev-vdW-DF2": {"core_hours": 172.42}, "optB88-vdW": {"core_hours": 165.21}, "HSE06-D3(BJ)": {"core_hours": 3.81, "card_hours": 0.08}, "ωB97M-V": {"core_hours": 13.32, "card_hours": 0.19}, "searches, and other runs": {"core_hours": 468.87, "card_hours": 0.22}}}